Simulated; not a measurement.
{"material": "VRh on H-terminated diamond(111)", "family": "contacts to diamond", "design": {"semiconductor": "diamond", "face": "(111)", "contact": "VRh", "termination": "H"}, "name": "VRh on H-terminated diamond(111)", "semiconductor": "diamond", "semiconductor_face": "(111)", "contact": "VRh", "contact_structure": "relaxed from COD 1523175", "contact_space_group": "P4/mmm", "spin": "none, so any magnetic order is left out", "terminating_element": "H", "segregated_element": null, "method": "Periodic cells of alternating semiconductor and contact, each with two interfaces and its own orientation of the contact, which takes the strain. The learned potential PET-MAD chose each cell's endings and arrangement. Our DFT code then relaxed all but the semiconductor's middle in r²SCAN (PAW, 480 eV). A barrier joins r²SCAN's Fermi level to the bulk's HSE06 band edges through the electrostatic potential in that middle, with spin–orbit coupling in the valence edge. It and the interface energy are means of the cell's two interfaces. The interface energy is against the bulk semiconductor and a bulk supercell of the strained contact that is free to distort, at the chemical potentials given, which are in the middle of any range that is left free, and against the pure element for any added atoms. That supercell has the area in which the cell was searched, and is at least 8 Å thick. The interface energy with no reservoir has each cell at the potentials that favour it least, of those that the two crystals allow. A relaxation has settled once its forces are under 0.12 eV/Å and the next step promises under 0.03 eV, or once they are under 0.35 eV/Å and two steps have gained under 0.03 eV.", "check_against_measurements": {"summary": "This method failed its comparison with measurements on such contacts. Against published hole barriers of 38 contacts on bare or terminated diamond, it was 0.62 eV off (root mean square), and 0.31 eV too high on average. The difference between two contacts or terminations was 0.66 eV off, which ties with the 0.67 eV of predicting none. Compounds and interface energies are unchecked. That comparison came before terminated faces were made to keep their order, and a rerun of most of those cases was no better. The calculated gap is 5.30 eV, against a measured 5.47 (as quoted by Baumann and Nemanich, Journal of Applied Physics 83, 2072, 1998). So these values are this method's, and aren't known to be a real contact's.", "properties": {}}, "notes": ["every interface is clean and at 0 K; the search lets the outer 3 to 4 Å of each crystal mix, which for a reactive metal can take up most or all of the contact, as that may be only 11 Å thick", "the search is short and can miss the lowest arrangement, and the barriers have no image lowering or band bending", "the k-mesh is shifted to leave out the zone's centre, so states at a band's very edge aren't sampled; a negative barrier means that the Fermi level lies in the band, and its size is rough", "VASP supplied the band edges' small steps from the k-mesh to the true extrema, and the spin–orbit shift", "each face has one terminating atom for each of its outer atoms, and the search favoured arrangements that keep that layer on it under the contact"], "electron_barrier_eV": 3.85, "hole_barrier_eV": 1.45, "hse06_band_gap_eV": 5.3, "interface_energy_J_per_m2": 1.12, "interface_energy_with_no_reservoir_J_per_m2": 1.45, "values_are": "means over the cells", "cells_without_a_result": 0, "barrier_standard_error_eV": 0.1, "barrier_standard_error_is": "from the 0.14 eV by which such a contact's cells usually scatter", "chemical_potentials_against_the_elements_eV": {"C": 0.0, "V": -0.4, "Rh": -0.4}, "cells": [{"contact_face": "(100)", "contact_strains_percent": [3.2, -2.9], "area_angstrom2": 49.4, "formula": "C180H18Rh30V25", "electron_barrier_eV": 3.83, "hole_barrier_eV": 1.47, "interface_energy_J_per_m2": 1.08, "k_mesh": [4, 4, 1], "largest_force_eV_per_angstrom": 0.152, "relaxation_settled": true, "thickest_mixed_layer_angstrom": 0.0, "contact_atoms": 55, "contact_atoms_over_3.6_angstrom_from_the_semiconductors": 45, "structure_from_the_learned_potential": {"lattice_angstrom": [[-1.259, 6.541, 0.0], [-7.553, 0.0, 0.0], [-2.039, -1.84, 39.163]], "species": ["Rh", "Rh", "Rh", "Rh", "Rh", "V", "V", "V", "V", "V", "Rh", "Rh", "Rh", "Rh", "Rh", "H", "H", "H", "H", "H", "H", "H", "H", "H", "C", "C", "C", "C", "C", "C", "C", "C", "C", "C", "C", "C", "C", "C", "C", "C", "C", "C", "C", "C", "C", "C", "C", "C", "C", "C", "C", "C", "C", "C", "C", "C", "C", "C", "C", "C", "C", "C", "C", "C", "C", "C", "C", "C", "C", "C", "C", "C", "C", "C", "C", "C", "C", "C", "C", "C", "C", "C", "C", "C", "C", "C", "C", "C", "C", "C", "C", "C", "C", "C", "C", "C", "C", "C", "C", "C", "C", "C", "C", "C", "C", "C", "C", "C", "C", "C", "C", "C", "C", "C", "C", "C", "C", "C", "C", "C", "C", "C", "C", "C", "C", "C", "C", "C", "C", "C", "C", "C", "C", "C", "C", "C", "C", "C", "C", "C", "C", "C", "C", "C", "C", "C", "C", "C", "C", "C", "C", "C", "C", "C", "C", "C", "C", "C", "C", "C", "C", "C", "C", "C", "C", "C", "C", "C", "C", "C", "C", "C", "C", "C", "C", "C", "C", "C", "C", "C", "C", "C", "C", "C", "C", "C", "C", "C", "C", "C", "C", "C", "C", "C", "C", "C", "C", "C", "C", "C", "C", "C", "C", "C", "H", "H", "H", "H", "H", "H", "H", "H", "H", "Rh", "Rh", "Rh", "Rh", "Rh", "V", "V", "V", "V", "V", "Rh", "Rh", "Rh", "Rh", "Rh", "V", "V", "V", "V", "V", "Rh", "Rh", "Rh", "Rh", "Rh", "V", "V", "V", "V", "V", "Rh", "Rh", "Rh", "Rh", "Rh", "V", "V", "V", "V", "V"], "cartesian_positions_angstrom": [[-8.546, 5.807, -16.498], [-1.627, 3.024, -16.489], [-6.328, 1.904, -16.498], [-5.115, 4.397, -16.481], [-2.619, 0.378, -16.485], [-3.957, 2.394, -15.084], [-6.203, 6.567, -15.158], [-2.967, 4.851, -14.941], [-7.228, 3.953, -15.005], [-0.696, 1.106, -14.883], [-5.121, 4.448, -13.832], [-2.804, 0.449, -13.817], [-6.148, 1.883, -13.826], [-1.733, 3.076, -13.786], [-8.354, 5.768, -13.8], [-3.793, 6.551, -11.625], [-6.282, 2.176, -11.62], [-5.045, 4.363, -11.626], [-1.254, 2.195, -11.62], [-2.516, 4.366, -11.613], [-7.554, 4.373, -11.612], [-3.786, 2.189, -11.614], [-8.808, 6.539, -11.62], [-6.296, 6.541, -11.605], [-2.52, 4.367, -10.505], [-3.783, 2.188, -10.51], [-6.298, 2.179, -10.497], [-7.554, 4.366, -10.506], [-2.521, 0.008, -10.504], [-1.264, 2.19, -10.506], [-6.296, 6.543, -10.502], [-5.042, 4.369, -10.501], [-8.81, 6.545, -10.504], [-3.782, 5.092, -10.028], [-7.557, 2.912, -10.02], [-1.259, 0.732, -10.027], [-6.293, 0.728, -10.017], [-5.041, 2.915, -10.02], [-6.298, 5.092, -10.015], [-2.524, 2.914, -10.019], [-3.781, 0.733, -10.023], [-1.26, 5.093, -10.023], [-7.556, 2.907, -8.472], [-6.295, 0.73, -8.468], [-3.78, 5.091, -8.481], [-6.294, 5.086, -8.468], [-3.781, 0.73, -8.477], [-2.52, 2.911, -8.475], [-1.256, 0.728, -8.475], [-5.035, 2.916, -8.468], [-1.263, 5.087, -8.476], [-3.774, 3.643, -7.958], [-2.52, 1.455, -7.962], [-6.298, 3.633, -7.956], [-7.555, 1.456, -7.953], [-2.523, 5.814, -7.963], [-5.036, 1.46, -7.96], [-5.035, 5.818, -7.962], [-1.261, 3.634, -7.958], [-7.556, 5.815, -7.961], [-6.3, 3.636, -6.414], [-2.52, 1.455, -6.418], [-7.559, 1.456, -6.412], [-3.779, 3.64, -6.414], [-1.26, 3.635, -6.416], [-5.042, 1.462, -6.418], [-2.52, 5.819, -6.421], [-7.557, 5.816, -6.419], [-5.042, 5.818, -6.419], [-7.555, 0.002, -5.906], [-6.302, 2.184, -5.901], [-5.041, 4.364, -5.903], [-7.558, 4.365, -5.905], [-1.264, 2.183, -5.902], [-3.78, 6.542, -5.907], [-2.518, 4.366, -5.906], [-5.042, 0.006, -5.906], [-3.78, 2.184, -5.908], [-1.261, 6.545, -4.367], [-6.298, 2.186, -4.364], [-7.559, 4.365, -4.366], [-1.26, 2.186, -4.362], [-5.036, 4.362, -4.361], [-2.518, 0.009, -4.37], [-5.04, 0.009, -4.363], [-2.522, 4.366, -4.366], [-3.778, 2.186, -4.369], [-5.038, 2.907, -3.854], [-6.298, 5.092, -3.857], [-6.3, 0.735, -3.853], [-2.52, 2.913, -3.854], [-3.78, 5.098, -3.857], [-3.776, 0.734, -3.855], [-7.555, 2.913, -3.852], [-1.264, 5.092, -3.852], [-1.262, 0.731, -3.853], [-5.036, 2.907, -2.313], [-6.294, 5.088, -2.313], [-6.294, 0.727, -2.313], [-2.518, 2.907, -2.313], [-3.777, 5.088, -2.313], [-3.777, 0.727, -2.313], [-7.553, 2.907, -2.313], [-1.259, 5.088, -2.313], [-1.259, 0.727, -2.313], [-3.777, 3.634, -1.799], [-5.036, 5.814, -1.799], [-5.036, 1.454, -1.799], [-1.259, 3.634, -1.799], [-2.518, 5.814, -1.799], [-2.518, 1.454, -1.799], [-6.294, 3.634, -1.799], [-7.553, 5.814, -1.799], [-7.553, 1.454, -1.799], [-3.777, 3.634, -0.257], [-5.036, 5.814, -0.257], [-5.036, 1.454, -0.257], [-1.259, 3.634, -0.257], [-2.518, 5.814, -0.257], [-2.518, 1.454, -0.257], [-6.294, 3.634, -0.257], [-7.553, 5.814, -0.257], [-7.553, 1.454, -0.257], [-2.518, 4.361, 0.257], [-3.777, 6.541, 0.257], [-3.777, 2.18, 0.257], [-7.553, 4.361, 0.257], [-1.259, 6.541, 0.257], [-1.259, 2.18, 0.257], [-5.036, 4.361, 0.257], [-6.294, 6.541, 0.257], [-6.294, 2.18, 0.257], [-2.518, 4.361, 1.799], [-3.777, 6.541, 1.799], [-3.777, 2.18, 1.799], [-7.553, 4.361, 1.799], [-1.259, 6.541, 1.799], [-1.259, 2.18, 1.799], [-5.036, 4.361, 1.799], [-6.294, 6.541, 1.799], [-6.294, 2.18, 1.799], [-1.259, 5.088, 2.313], [-1.259, 0.727, 2.313], [-2.518, 2.907, 2.313], [-6.294, 5.088, 2.313], [-6.294, 0.727, 2.313], [-7.553, 2.907, 2.313], [-3.777, 5.088, 2.313], [-3.777, 0.727, 2.313], [-5.036, 2.907, 2.313], [-1.264, 5.09, 3.855], [-1.259, 0.732, 3.853], [-2.517, 2.911, 3.853], [-6.297, 5.091, 3.859], [-6.297, 0.732, 3.852], [-7.554, 2.908, 3.858], [-3.777, 5.093, 3.855], [-3.776, 0.732, 3.854], [-5.038, 2.912, 3.854], [-6.296, 3.636, 4.373], [-5.037, 1.456, 4.366], [-2.517, 1.457, 4.366], [-7.558, 5.821, 4.372], [-7.554, 1.453, 4.368], [-5.035, 5.82, 4.37], [-2.52, 5.822, 4.368], [-3.776, 3.637, 4.369], [-1.259, 3.636, 4.374], [-2.52, 1.457, 5.908], [-5.04, 1.454, 5.907], [-6.299, 3.644, 5.912], [-7.553, 1.453, 5.909], [-2.526, 5.816, 5.908], [-7.559, 5.816, 5.914], [-5.043, 5.816, 5.909], [-3.779, 3.64, 5.912], [-1.256, 3.64, 5.916], [-3.786, 6.544, 6.422], [-3.781, 2.184, 6.42], [-6.299, 6.542, 6.42], [-7.554, 4.366, 6.432], [-6.296, 2.188, 6.422], [-8.82, 6.539, 6.425], [-1.258, 2.183, 6.423], [-5.038, 4.364, 6.424], [-2.518, 4.363, 6.425], [-3.78, 2.19, 7.972], [-6.297, 2.19, 7.97], [-8.817, 6.55, 7.973], [-3.785, 6.547, 7.974], [-2.524, 4.369, 7.972], [-5.041, 4.368, 7.971], [-6.306, 6.55, 7.972], [-7.559, 4.368, 7.983], [-1.262, 2.188, 7.978], [-3.787, 0.735, 8.443], [-7.555, 2.911, 8.447], [-6.298, 5.096, 8.446], [-2.522, 2.917, 8.448], [-6.302, 0.739, 8.458], [-3.784, 5.093, 8.453], [-5.039, 2.916, 8.45], [-1.267, 0.731, 8.45], [-1.267, 5.097, 8.456], [-6.296, 0.738, 9.561], [-5.04, 2.913, 9.552], [-3.79, 5.098, 9.558], [-1.27, 5.1, 9.564], [-2.528, 2.919, 9.565], [-1.264, 0.729, 9.564], [-3.783, 0.734, 9.566], [-7.549, 2.906, 9.568], [-6.292, 5.099, 9.57], [-2.945, 3.644, 11.737], [-2.032, 6.331, 11.724], [-3.891, 0.983, 11.764], [-7.304, 2.455, 11.75], [-6.216, 4.988, 11.768], [-1.825, 1.737, 12.832], [-4.105, 5.426, 12.97], [-8.372, 4.568, 12.869], [-5.12, 2.884, 13.065], [-6.105, 0.537, 12.98], [-6.263, 5.04, 14.414], [-3.752, 0.978, 14.436], [-7.441, 2.486, 14.425], [-2.74, 3.592, 14.435], [-2.126, 6.385, 14.432], [-6.073, 0.631, 15.536], [-1.811, 1.621, 16.076], [-5.042, 3.147, 15.629], [-0.795, 4.433, 15.756], [-4.11, 5.564, 15.953], [-6.396, 5.157, 17.165], [-1.702, 6.278, 17.182], [-4.107, 1.227, 17.164], [-7.102, 2.404, 17.175], [-2.827, 3.722, 17.182], [-6.061, 0.445, 18.623], [-1.788, 1.74, 18.608], [-5.027, 3.36, 18.357], [-0.792, 4.189, 18.742], [-4.023, 5.899, 18.439], [-6.122, 5.081, 19.935], [-1.795, 6.378, 19.936], [-4.098, 1.287, 19.924], [-6.96, 2.402, 19.942], [-3.041, 3.877, 19.915], [-6.046, 0.375, 21.538], [-1.709, 2.047, 21.111], [-5.021, 3.054, 21.436], [-0.754, 4.482, 21.392], [-4.006, 5.954, 21.058]]}, "structure_relaxed_in_r2scan": {"lattice_angstrom": [[-1.259, 6.541, 0.0], [-7.553, 0.0, 0.0], [-2.06, -1.727, 39.038]], "species": ["Rh", "Rh", "Rh", "Rh", "Rh", "V", "V", "V", "V", "V", "Rh", "Rh", "Rh", "Rh", "Rh", "H", "H", "H", "H", "H", "H", "H", "H", "H", "C", "C", "C", "C", "C", "C", "C", "C", "C", "C", "C", "C", "C", "C", "C", "C", "C", "C", "C", "C", "C", "C", "C", "C", "C", "C", "C", "C", "C", "C", "C", "C", "C", "C", "C", "C", "C", "C", "C", "C", "C", "C", "C", "C", "C", "C", "C", "C", "C", "C", "C", "C", "C", "C", "C", "C", "C", "C", "C", "C", "C", "C", "C", "C", "C", "C", "C", "C", "C", "C", "C", "C", "C", "C", "C", "C", "C", "C", "C", "C", "C", "C", "C", "C", "C", "C", "C", "C", "C", "C", "C", "C", "C", "C", "C", "C", "C", "C", "C", "C", "C", "C", "C", "C", "C", "C", "C", "C", "C", "C", "C", "C", "C", "C", "C", "C", "C", "C", "C", "C", "C", "C", "C", "C", "C", "C", "C", "C", "C", "C", "C", "C", "C", "C", "C", "C", "C", "C", "C", "C", "C", "C", "C", "C", "C", "C", "C", "C", "C", "C", "C", "C", "C", "C", "C", "C", "C", "C", "C", "C", "C", "C", "C", "C", "C", "C", "C", "C", "C", "C", "C", "C", "C", "C", "C", "C", "C", "C", "C", "C", "H", "H", "H", "H", "H", "H", "H", "H", "H", "Rh", "Rh", "Rh", "Rh", "Rh", "V", "V", "V", "V", "V", "Rh", "Rh", "Rh", "Rh", "Rh", "V", "V", "V", "V", "V", "Rh", "Rh", "Rh", "Rh", "Rh", "V", "V", "V", "V", "V", "Rh", "Rh", "Rh", "Rh", "Rh", "V", "V", "V", "V", "V"], "cartesian_positions_angstrom": [[-8.57, 5.786, -16.442], [-1.591, 3.022, -16.427], [-6.291, 1.866, -16.473], [-5.028, 4.315, -16.464], [-2.538, 0.318, -16.441], [-3.898, 2.339, -15.13], [-6.154, 6.528, -15.254], [-2.959, 4.811, -14.838], [-7.139, 4.022, -15.069], [-0.617, 1.101, -14.83], [-5.103, 4.44, -13.811], [-2.741, 0.459, -13.811], [-6.098, 1.846, -13.83], [-1.634, 3.08, -13.78], [-8.302, 5.722, -13.788], [-3.781, 6.539, -11.634], [-6.297, 2.182, -11.631], [-5.036, 4.359, -11.628], [-1.269, 2.183, -11.627], [-2.518, 4.36, -11.621], [-7.558, 4.362, -11.62], [-3.774, 2.179, -11.621], [-8.804, 6.543, -11.627], [-6.295, 6.546, -11.621], [-2.518, 4.359, -10.512], [-3.777, 2.179, -10.516], [-6.294, 2.181, -10.508], [-7.553, 4.364, -10.51], [-2.518, 0.003, -10.513], [-1.262, 2.185, -10.509], [-6.294, 6.542, -10.516], [-5.035, 4.363, -10.505], [-8.81, 6.54, -10.51], [-3.775, 5.09, -10.032], [-7.554, 2.909, -10.03], [-1.258, 0.728, -10.034], [-6.292, 0.727, -10.03], [-5.034, 2.907, -10.031], [-6.295, 5.09, -10.028], [-2.522, 2.908, -10.028], [-3.778, 0.727, -10.029], [-1.26, 5.087, -10.026], [-7.551, 2.911, -8.475], [-6.296, 0.728, -8.476], [-3.779, 5.09, -8.477], [-6.295, 5.087, -8.476], [-3.775, 0.725, -8.478], [-2.519, 2.91, -8.478], [-1.258, 0.727, -8.479], [-5.034, 2.908, -8.477], [-1.258, 5.087, -8.477], [-3.777, 3.637, -7.964], [-2.517, 1.455, -7.968], [-6.291, 3.635, -7.964], [-7.556, 1.456, -7.963], [-2.516, 5.814, -7.969], [-5.034, 1.454, -7.968], [-5.038, 5.814, -7.963], [-1.26, 3.634, -7.965], [-7.554, 5.814, -7.965], [-6.292, 3.634, -6.422], [-2.519, 1.452, -6.425], [-7.553, 1.454, -6.42], [-3.776, 3.637, -6.421], [-1.259, 3.634, -6.423], [-5.035, 1.456, -6.425], [-2.518, 5.815, -6.426], [-7.552, 5.816, -6.422], [-5.035, 5.816, -6.421], [-7.554, -0.001, -5.911], [-6.294, 2.182, -5.907], [-5.035, 4.362, -5.909], [-7.552, 4.36, -5.911], [-1.261, 2.18, -5.911], [-3.776, 6.541, -5.908], [-2.516, 4.362, -5.909], [-5.035, 0.002, -5.91], [-3.776, 2.182, -5.911], [-1.258, 6.541, -4.368], [-6.293, 2.18, -4.365], [-7.553, 4.361, -4.368], [-1.26, 2.18, -4.368], [-5.037, 4.363, -4.368], [-2.518, 0.001, -4.366], [-5.036, 0.003, -4.368], [-2.517, 4.361, -4.367], [-3.778, 2.182, -4.369], [-5.034, 2.91, -3.854], [-6.295, 5.091, -3.854], [-6.295, 0.727, -3.852], [-2.519, 2.908, -3.855], [-3.777, 5.088, -3.855], [-3.776, 0.728, -3.855], [-7.554, 2.907, -3.854], [-1.258, 5.088, -3.854], [-1.258, 0.726, -3.854], [-5.036, 2.907, -2.313], [-6.294, 5.088, -2.313], [-6.294, 0.727, -2.313], [-2.518, 2.907, -2.313], [-3.777, 5.088, -2.313], [-3.777, 0.727, -2.313], [-7.553, 2.907, -2.313], [-1.259, 5.088, -2.313], [-1.259, 0.727, -2.313], [-3.777, 3.634, -1.799], [-5.036, 5.814, -1.799], [-5.036, 1.454, -1.799], [-1.259, 3.634, -1.799], [-2.518, 5.814, -1.799], [-2.518, 1.454, -1.799], [-6.294, 3.634, -1.799], [-7.553, 5.814, -1.799], [-7.553, 1.454, -1.799], [-3.777, 3.634, -0.257], [-5.036, 5.814, -0.257], [-5.036, 1.454, -0.257], [-1.259, 3.634, -0.257], [-2.518, 5.814, -0.257], [-2.518, 1.454, -0.257], [-6.294, 3.634, -0.257], [-7.553, 5.814, -0.257], [-7.553, 1.454, -0.257], [-2.518, 4.361, 0.257], [-3.777, 6.541, 0.257], [-3.777, 2.18, 0.257], [-7.553, 4.361, 0.257], [-1.259, 6.541, 0.257], [-1.259, 2.18, 0.257], [-5.036, 4.361, 0.257], [-6.294, 6.541, 0.257], [-6.294, 2.18, 0.257], [-2.518, 4.361, 1.799], [-3.777, 6.541, 1.799], [-3.777, 2.18, 1.799], [-7.553, 4.361, 1.799], [-1.259, 6.541, 1.799], [-1.259, 2.18, 1.799], [-5.036, 4.361, 1.799], [-6.294, 6.541, 1.799], [-6.294, 2.18, 1.799], [-1.259, 5.088, 2.313], [-1.259, 0.727, 2.313], [-2.518, 2.907, 2.313], [-6.294, 5.088, 2.313], [-6.294, 0.727, 2.313], [-7.553, 2.907, 2.313], [-3.777, 5.088, 2.313], [-3.777, 0.727, 2.313], [-5.036, 2.907, 2.313], [-1.257, 5.088, 3.855], [-1.258, 0.724, 3.854], [-2.515, 2.906, 3.854], [-6.294, 5.087, 3.855], [-6.292, 0.724, 3.855], [-7.551, 2.906, 3.854], [-3.776, 5.086, 3.854], [-3.775, 0.726, 3.854], [-5.033, 2.905, 3.855], [-6.292, 3.633, 4.367], [-5.034, 1.451, 4.367], [-2.516, 1.452, 4.369], [-7.552, 5.813, 4.369], [-7.552, 1.451, 4.366], [-5.034, 5.813, 4.368], [-2.518, 5.812, 4.369], [-3.775, 3.632, 4.368], [-1.256, 3.633, 4.368], [-2.516, 1.451, 5.912], [-5.033, 1.451, 5.911], [-6.291, 3.632, 5.911], [-7.552, 1.453, 5.909], [-2.517, 5.811, 5.912], [-7.553, 5.811, 5.913], [-5.035, 5.812, 5.911], [-3.774, 3.632, 5.911], [-1.255, 3.633, 5.912], [-3.776, 6.539, 6.423], [-3.775, 2.179, 6.424], [-6.293, 6.539, 6.423], [-7.549, 4.358, 6.424], [-6.292, 2.178, 6.422], [-8.812, 6.54, 6.422], [-1.257, 2.179, 6.423], [-5.033, 4.359, 6.421], [-2.515, 4.357, 6.424], [-3.776, 2.183, 7.976], [-6.29, 2.179, 7.973], [-8.811, 6.54, 7.971], [-3.774, 6.538, 7.977], [-2.519, 4.359, 7.972], [-5.034, 4.358, 7.972], [-6.294, 6.543, 7.977], [-7.553, 4.36, 7.978], [-1.257, 2.179, 7.979], [-3.774, 0.728, 8.452], [-7.549, 2.904, 8.455], [-6.292, 5.087, 8.451], [-2.517, 2.908, 8.457], [-6.295, 0.727, 8.459], [-3.775, 5.084, 8.455], [-5.034, 2.908, 8.461], [-1.256, 0.724, 8.458], [-1.261, 5.088, 8.455], [-6.296, 0.728, 9.565], [-5.032, 2.907, 9.567], [-3.77, 5.085, 9.564], [-1.262, 5.087, 9.565], [-2.521, 2.903, 9.576], [-1.252, 0.724, 9.574], [-3.776, 0.724, 9.576], [-7.547, 2.908, 9.578], [-6.293, 5.091, 9.574], [-2.954, 3.631, 11.728], [-2.088, 6.275, 11.717], [-3.92, 0.974, 11.746], [-7.382, 2.407, 11.726], [-6.197, 4.946, 11.74], [-1.891, 1.654, 12.821], [-4.146, 5.332, 13.055], [-8.347, 4.534, 12.801], [-5.146, 2.906, 13.115], [-6.136, 0.544, 12.982], [-6.334, 5.063, 14.375], [-3.809, 0.995, 14.405], [-7.487, 2.48, 14.38], [-2.712, 3.588, 14.384], [-2.065, 6.364, 14.377], [-6.102, 0.605, 15.425], [-1.865, 1.589, 16.027], [-5.034, 3.21, 15.575], [-0.792, 4.323, 15.8], [-4.105, 5.596, 15.837], [-6.388, 5.166, 17.11], [-1.688, 6.294, 17.117], [-4.158, 1.243, 17.11], [-7.065, 2.38, 17.114], [-2.859, 3.753, 17.127], [-6.063, 0.385, 18.644], [-1.773, 1.839, 18.532], [-5.034, 3.348, 18.229], [-0.798, 4.236, 18.716], [-3.99, 5.992, 18.283], [-5.968, 5.075, 19.86], [-1.86, 6.456, 19.857], [-4.063, 1.318, 19.866], [-6.938, 2.439, 19.858], [-3.126, 3.965, 19.846], [-6.031, 0.38, 21.436], [-1.684, 2.177, 21.044], [-5.024, 3.094, 21.352], [-0.735, 4.534, 21.244], [-3.971, 6.064, 21.055]]}}, {"contact_face": "(100)", "contact_strains_percent": [1.7, -4.2], "area_angstrom2": 38.4, "formula": "C140H14Rh20V16", "electron_barrier_eV": 3.86, "hole_barrier_eV": 1.43, "interface_energy_J_per_m2": 1.16, "k_mesh": [6, 4, 1], "largest_force_eV_per_angstrom": 0.316, "relaxation_settled": true, "thickest_mixed_layer_angstrom": 0.0, "contact_atoms": 36, "contact_atoms_over_3.6_angstrom_from_the_semiconductors": 29, "structure_from_the_learned_potential": {"lattice_angstrom": [[0.0, 4.361, 0.0], [-8.812, -2.18, 0.0], [1.535, -1.041, 36.53]], "species": ["Rh", "Rh", "Rh", "Rh", "V", "V", "V", "V", "Rh", "Rh", "Rh", "Rh", "H", "H", "H", "H", "H", "H", "H", "C", "C", "C", "C", "C", "C", "C", "C", "C", "C", "C", "C", "C", "C", "C", "C", "C", "C", "C", "C", "C", "C", "C", "C", "C", "C", "C", "C", "C", "C", "C", "C", "C", "C", "C", "C", "C", "C", "C", "C", "C", "C", "C", "C", "C", "C", "C", "C", "C", "C", "C", "C", "C", "C", "C", "C", "C", "C", "C", "C", "C", "C", "C", "C", "C", "C", "C", "C", "C", "C", "C", "C", "C", "C", "C", "C", "C", "C", "C", "C", "C", "C", "C", "C", "C", "C", "C", "C", "C", "C", "C", "C", "C", "C", "C", "C", "C", "C", "C", "C", "C", "C", "C", "C", "C", "C", "C", "C", "C", "C", "C", "C", "C", "C", "C", "C", "C", "C", "C", "C", "C", "C", "C", "C", "C", "C", "C", "C", "C", "C", "C", "C", "C", "C", "C", "C", "C", "C", "C", "C", "H", "H", "H", "H", "H", "H", "H", "Rh", "Rh", "Rh", "Rh", "V", "V", "V", "V", "Rh", "Rh", "Rh", "Rh", "V", "V", "V", "V", "Rh", "Rh", "Rh", "Rh", "V", "V", "V", "V"], "cartesian_positions_angstrom": [[-7.412, 1.462, -16.546], [-5.174, 2.964, -16.546], [-0.941, 2.169, -16.525], [-2.841, 0.085, -16.526], [-5.232, 0.75, -15.109], [-7.359, -0.675, -15.11], [-3.083, 2.304, -14.979], [-0.699, 4.32, -14.985], [-0.846, 2.068, -13.811], [-2.93, 0.193, -13.809], [-7.408, 1.457, -13.852], [-5.18, 2.984, -13.848], [-1.243, 2.193, -11.63], [-2.512, 0.009, -11.624], [-0.001, 0.006, -11.614], [-6.286, 2.186, -11.611], [-3.778, 2.18, -11.611], [-7.535, -0.016, -11.612], [-5.039, 0.004, -11.605], [-8.811, -2.18, -10.509], [-3.772, 2.182, -10.506], [-7.545, -0.007, -10.505], [-5.034, -0.003, -10.498], [-6.296, 2.18, -10.497], [-2.515, 0.005, -10.5], [-1.253, 2.187, -10.507], [-2.513, 2.91, -10.028], [-1.254, 0.734, -10.03], [-8.802, 0.725, -10.032], [-3.774, 0.728, -10.024], [-5.033, 2.902, -10.029], [-7.554, -1.458, -10.022], [-6.292, 0.727, -10.02], [0.0, 2.906, -8.481], [-3.777, 0.735, -8.471], [-5.038, 2.908, -8.478], [-7.556, -1.451, -8.472], [-1.263, 0.729, -8.477], [-6.298, 0.728, -8.468], [-2.524, 2.911, -8.473], [-3.782, -0.721, -7.961], [-5.039, 1.456, -7.959], [-7.558, 1.456, -7.961], [-6.296, -0.727, -7.963], [-0.005, 1.455, -7.963], [-1.259, 3.634, -7.971], [-2.516, 1.458, -7.964], [-7.554, 1.455, -6.419], [-5.03, 1.453, -6.418], [-3.772, -0.725, -6.418], [-8.809, -0.728, -6.423], [-6.291, -0.725, -6.422], [-2.52, 1.451, -6.425], [-1.256, 3.631, -6.427], [-3.773, 2.182, -5.901], [-5.031, 0.0, -5.905], [-1.259, 2.176, -5.913], [-6.291, 2.179, -5.91], [-7.552, -0.001, -5.908], [-8.814, 2.182, -5.905], [-2.511, -0.001, -5.91], [-5.037, 0.004, -4.366], [-3.781, 2.18, -4.361], [-7.556, 0.002, -4.369], [0.003, 4.359, -4.364], [-2.514, -0.002, -4.371], [-6.291, 2.184, -4.372], [-1.265, 2.182, -4.374], [-5.037, 2.912, -3.853], [-2.521, 2.906, -3.854], [-3.772, 0.726, -3.852], [-8.819, 0.723, -3.853], [-1.256, 0.73, -3.854], [-6.299, 0.732, -3.852], [-7.548, -1.452, -3.854], [-5.036, 2.907, -2.313], [-2.518, 2.907, -2.313], [-3.777, 0.727, -2.313], [-8.812, 0.727, -2.313], [-1.259, 0.727, -2.313], [-6.294, 0.727, -2.313], [-7.553, -1.454, -2.313], [-3.777, -0.727, -1.799], [-1.259, 3.634, -1.799], [-2.518, 1.454, -1.799], [-7.553, 1.454, -1.799], [0.0, 1.454, -1.799], [-5.036, 1.454, -1.799], [-6.294, -0.727, -1.799], [-3.777, -0.727, -0.257], [-1.259, 3.634, -0.257], [-2.518, 1.454, -0.257], [-7.553, 1.454, -0.257], [0.0, 1.454, -0.257], [-5.036, 1.454, -0.257], [-6.294, -0.727, -0.257], [-2.518, 0.0, 0.257], [0.0, 4.361, 0.257], [-1.259, 2.18, 0.257], [-6.294, 2.18, 0.257], [-7.553, 0.0, 0.257], [-3.777, 2.18, 0.257], [-5.036, 0.0, 0.257], [-2.518, 0.0, 1.799], [0.0, 4.361, 1.799], [-1.259, 2.18, 1.799], [-6.294, 2.18, 1.799], [-7.553, 0.0, 1.799], [-3.777, 2.18, 1.799], [-5.036, 0.0, 1.799], [-1.259, 0.727, 2.313], [-7.553, -1.454, 2.313], [-8.812, 0.727, 2.313], [-5.036, 2.907, 2.313], [-6.294, 0.727, 2.313], [-2.518, 2.907, 2.313], [-3.777, 0.727, 2.313], [-1.257, 0.729, 3.851], [-7.555, -1.455, 3.851], [-8.812, 0.728, 3.854], [-5.037, 2.908, 3.85], [-6.296, 0.726, 3.851], [-2.525, 2.91, 3.854], [-3.776, 0.726, 3.852], [-7.553, 1.454, 4.364], [-6.298, -0.728, 4.363], [-3.784, -0.725, 4.367], [0.003, 1.455, 4.364], [-5.037, 1.453, 4.359], [-1.262, 3.635, 4.364], [-2.517, 1.454, 4.363], [-7.553, 1.457, 5.905], [-6.287, -0.727, 5.907], [-0.001, 1.453, 5.909], [-1.255, 3.632, 5.904], [-3.773, -0.726, 5.906], [-5.04, 1.451, 5.902], [-2.523, 1.453, 5.906], [-5.031, 0.0, 6.42], [-3.784, 2.18, 6.416], [-2.511, -0.003, 6.414], [-1.263, 2.182, 6.415], [-6.295, 2.181, 6.42], [-0.001, 4.358, 6.418], [-7.548, 0.001, 6.414], [-1.256, 2.18, 7.961], [-2.51, -0.0, 7.965], [-5.032, -0.009, 7.969], [-3.773, 2.178, 7.965], [-8.807, 2.176, 7.968], [-6.29, 2.172, 7.972], [-7.545, 0.0, 7.967], [-2.513, 2.904, 8.446], [-6.285, 0.721, 8.447], [-1.252, 0.727, 8.447], [-3.772, 0.724, 8.449], [-5.033, 2.899, 8.457], [-8.808, 0.722, 8.446], [-7.548, -1.453, 8.437], [-1.258, 0.725, 9.555], [-2.498, 2.915, 9.564], [-3.768, 0.726, 9.56], [-8.811, 0.727, 9.555], [-5.026, 2.897, 9.565], [-6.285, 0.721, 9.57], [-7.553, -1.457, 9.563], [-3.658, 1.949, 11.766], [-1.397, 3.513, 11.715], [-8.06, -1.212, 11.732], [-5.87, 0.424, 11.773], [-1.553, 1.255, 12.891], [-8.002, 1.039, 12.886], [-3.654, -0.262, 13.032], [-5.805, 2.654, 13.02], [-8.208, -1.071, 14.445], [-1.298, 3.397, 14.441], [-5.874, 0.421, 14.461], [-3.642, 1.934, 14.464], [-3.656, -0.288, 15.843], [-1.601, 1.186, 15.808], [-5.856, 2.647, 15.855], [-7.918, 1.154, 15.821], [-3.645, 1.916, 17.225], [-1.297, 3.384, 17.221], [-5.872, 0.431, 17.226], [-8.222, -1.037, 17.224], [-3.664, -0.296, 18.604], [-1.602, 1.189, 18.618], [-5.863, 2.643, 18.605], [-7.921, 1.165, 18.621]]}, "structure_relaxed_in_r2scan": {"lattice_angstrom": [[0.0, 4.361, 0.0], [-8.812, -2.18, 0.0], [1.533, -1.057, 36.415]], "species": ["Rh", "Rh", "Rh", "Rh", "V", "V", "V", "V", "Rh", "Rh", "Rh", "Rh", "H", "H", "H", "H", "H", "H", "H", "C", "C", "C", "C", "C", "C", "C", "C", "C", "C", "C", "C", "C", "C", "C", "C", "C", "C", "C", "C", "C", "C", "C", "C", "C", "C", "C", "C", "C", "C", "C", "C", "C", "C", "C", "C", "C", "C", "C", "C", "C", "C", "C", "C", "C", "C", "C", "C", "C", "C", "C", "C", "C", "C", "C", "C", "C", "C", "C", "C", "C", "C", "C", "C", "C", "C", "C", "C", "C", "C", "C", "C", "C", "C", "C", "C", "C", "C", "C", "C", "C", "C", "C", "C", "C", "C", "C", "C", "C", "C", "C", "C", "C", "C", "C", "C", "C", "C", "C", "C", "C", "C", "C", "C", "C", "C", "C", "C", "C", "C", "C", "C", "C", "C", "C", "C", "C", "C", "C", "C", "C", "C", "C", "C", "C", "C", "C", "C", "C", "C", "C", "C", "C", "C", "C", "C", "C", "C", "C", "C", "H", "H", "H", "H", "H", "H", "H", "Rh", "Rh", "Rh", "Rh", "V", "V", "V", "V", "Rh", "Rh", "Rh", "Rh", "V", "V", "V", "V", "Rh", "Rh", "Rh", "Rh", "V", "V", "V", "V"], "cartesian_positions_angstrom": [[-7.41, 1.495, -16.507], [-5.176, 2.949, -16.508], [-0.941, 2.174, -16.488], [-2.832, 0.089, -16.489], [-5.236, 0.718, -15.158], [-7.352, -0.636, -15.156], [-3.104, 2.312, -14.978], [-0.672, 4.311, -14.975], [-0.856, 2.081, -13.814], [-2.919, 0.18, -13.815], [-7.394, 1.462, -13.844], [-5.193, 2.982, -13.847], [-1.263, 2.175, -11.632], [-2.514, 0.006, -11.634], [0.002, 0.005, -11.624], [-6.299, 2.175, -11.624], [-3.781, 2.185, -11.618], [-7.551, 0.004, -11.625], [-5.038, 0.004, -11.622], [-8.81, -2.177, -10.516], [-3.78, 2.184, -10.509], [-7.555, 0.004, -10.515], [-5.039, 0.0, -10.511], [-6.298, 2.177, -10.506], [-2.52, 0.003, -10.512], [-1.258, 2.18, -10.51], [-2.518, 2.91, -10.033], [-1.258, 0.725, -10.032], [-8.813, 0.731, -10.029], [-3.779, 0.727, -10.031], [-5.042, 2.91, -10.025], [-7.553, -1.45, -10.028], [-6.297, 0.725, -10.025], [-0.001, 2.908, -8.478], [-3.78, 0.728, -8.478], [-5.035, 2.904, -8.475], [-7.553, -1.454, -8.476], [-1.261, 0.73, -8.478], [-6.294, 0.729, -8.473], [-2.52, 2.907, -8.479], [-3.778, -0.726, -7.964], [-5.035, 1.454, -7.962], [-7.555, 1.454, -7.965], [-6.293, -0.727, -7.967], [-0.001, 1.454, -7.968], [-1.261, 3.635, -7.968], [-2.521, 1.454, -7.963], [-7.558, 1.456, -6.422], [-5.038, 1.457, -6.419], [-3.776, -0.724, -6.42], [-8.811, -0.726, -6.424], [-6.295, -0.727, -6.424], [-2.518, 1.457, -6.418], [-1.263, 3.634, -6.424], [-3.779, 2.185, -5.906], [-5.038, 0.001, -5.907], [-1.257, 2.182, -5.903], [-6.3, 2.182, -5.904], [-7.551, 0.002, -5.906], [-8.818, 2.181, -5.906], [-2.518, 0.002, -5.903], [-5.034, -0.001, -4.365], [-3.775, 2.178, -4.366], [-7.553, -0.001, -4.363], [0.001, 4.36, -4.363], [-2.518, -0.0, -4.362], [-6.294, 2.178, -4.362], [-1.258, 2.179, -4.363], [-5.034, 2.905, -3.854], [-2.517, 2.906, -3.854], [-3.776, 0.726, -3.852], [-8.812, 0.726, -3.854], [-1.26, 0.726, -3.854], [-6.293, 0.724, -3.854], [-7.552, -1.454, -3.853], [-5.036, 2.907, -2.313], [-2.518, 2.907, -2.313], [-3.777, 0.727, -2.313], [-8.812, 0.727, -2.313], [-1.259, 0.727, -2.313], [-6.294, 0.727, -2.313], [-7.553, -1.454, -2.313], [-3.777, -0.727, -1.799], [-1.259, 3.634, -1.799], [-2.518, 1.454, -1.799], [-7.553, 1.454, -1.799], [0.0, 1.454, -1.799], [-5.036, 1.454, -1.799], [-6.294, -0.727, -1.799], [-3.777, -0.727, -0.257], [-1.259, 3.634, -0.257], [-2.518, 1.454, -0.257], [-7.553, 1.454, -0.257], [0.0, 1.454, -0.257], [-5.036, 1.454, -0.257], [-6.294, -0.727, -0.257], [-2.518, 0.0, 0.257], [0.0, 4.361, 0.257], [-1.259, 2.18, 0.257], [-6.294, 2.18, 0.257], [-7.553, 0.0, 0.257], [-3.777, 2.18, 0.257], [-5.036, 0.0, 0.257], [-2.518, 0.0, 1.799], [0.0, 4.361, 1.799], [-1.259, 2.18, 1.799], [-6.294, 2.18, 1.799], [-7.553, 0.0, 1.799], [-3.777, 2.18, 1.799], [-5.036, 0.0, 1.799], [-1.259, 0.727, 2.313], [-7.553, -1.454, 2.313], [-8.812, 0.727, 2.313], [-5.036, 2.907, 2.313], [-6.294, 0.727, 2.313], [-2.518, 2.907, 2.313], [-3.777, 0.727, 2.313], [-1.263, 0.728, 3.857], [-7.557, -1.448, 3.856], [-8.817, 0.731, 3.855], [-5.041, 2.91, 3.854], [-6.296, 0.728, 3.854], [-2.525, 2.908, 3.856], [-3.784, 0.731, 3.856], [-7.556, 1.456, 4.367], [-6.298, -0.723, 4.368], [-3.783, -0.723, 4.37], [-0.005, 1.458, 4.367], [-5.041, 1.46, 4.368], [-1.265, 3.634, 4.366], [-2.523, 1.454, 4.367], [-7.56, 1.456, 5.911], [-6.297, -0.725, 5.911], [-0.008, 1.458, 5.91], [-1.263, 3.638, 5.906], [-3.781, -0.722, 5.911], [-5.039, 1.459, 5.91], [-2.523, 1.455, 5.908], [-5.038, 0.006, 6.418], [-3.778, 2.186, 6.415], [-2.522, 0.002, 6.412], [-1.267, 2.186, 6.416], [-6.301, 2.181, 6.42], [-0.005, 4.365, 6.414], [-7.559, 0.001, 6.417], [-1.261, 2.186, 7.968], [-2.52, 0.003, 7.966], [-5.038, 0.004, 7.969], [-3.782, 2.185, 7.966], [-8.818, 2.184, 7.968], [-6.296, 2.188, 7.974], [-7.555, 0.002, 7.973], [-2.522, 2.912, 8.446], [-6.295, 0.731, 8.456], [-1.263, 0.731, 8.454], [-3.779, 0.731, 8.452], [-5.036, 2.914, 8.462], [-8.814, 0.732, 8.456], [-7.561, -1.452, 8.453], [-1.257, 0.726, 9.564], [-2.523, 2.914, 9.563], [-3.778, 0.73, 9.564], [-8.816, 0.738, 9.566], [-5.035, 2.91, 9.57], [-6.301, 0.725, 9.575], [-7.57, -1.449, 9.572], [-3.657, 1.926, 11.782], [-1.382, 3.48, 11.752], [-8.105, -1.178, 11.752], [-5.867, 0.419, 11.781], [-1.569, 1.246, 12.919], [-7.955, 1.06, 12.91], [-3.679, -0.327, 13.1], [-5.8, 2.683, 13.085], [-8.217, -1.068, 14.425], [-1.296, 3.388, 14.426], [-5.876, 0.442, 14.443], [-3.644, 1.898, 14.444], [-3.66, -0.335, 15.838], [-1.612, 1.181, 15.791], [-5.86, 2.669, 15.836], [-7.907, 1.144, 15.791], [-3.649, 1.884, 17.176], [-1.295, 3.374, 17.175], [-5.87, 0.448, 17.176], [-8.223, -1.044, 17.176], [-3.659, -0.336, 18.516], [-1.61, 1.183, 18.558], [-5.861, 2.668, 18.516], [-7.908, 1.147, 18.562]]}}], "notes_on_the_results": {"notes": ["at this strain the contact's ideal crystal is unstable, and distorts in the cell as it does in the bulk; the interface energy is rough, since a thin film needn't distort just as that bulk does, and each 0.03 eV an atom between them is worth about 0.2 J/m², or 22% of the interface energy", "the search could add or remove atoms at the chemical potentials given, as if from a reservoir, and the interface energy includes what that gained; had the two crystals been their only source, with pure elements left over, the same cells would give 1.45 J/m², or less if those elements reacted in turn"]}, "run_times": ["structure search with the learned potential PET-MAD, 6 runs (190 to 254 atoms): 919 to 2,211 s each on 16 vCPUs (AMD EPYC, Intel Xeon).", "r²SCAN relaxation in our DFT code, 2 runs (190 to 253 atoms): 346 to 486 s each on 16 vCPUs (AMD EPYC, Intel Xeon).", "r²SCAN single point in our DFT code, 2 runs (190 to 253 atoms): 845 to 3,155 s each on 16 vCPUs (AMD EPYC, Intel Xeon).", "r²SCAN single points of the bulk references in our DFT code (2 atoms): 5 s on 16 vCPUs (Intel Xeon).", "relaxation of the strained bulk contact with the learned potential PET-MAD, 2 runs (2 atoms): 13 s each on 4 vCPUs (AMD EPYC).", "relaxations of a shaken bulk supercell with the learned potential PET-MAD, 2 runs (32 to 40 atoms): 34 to 40 s each on 16 vCPUs (AMD EPYC, Intel Xeon).", "r²SCAN relaxation of a bulk supercell of the contact in our DFT code, 2 runs (32 to 40 atoms): 40 to 52 s each on 16 vCPUs (AMD EPYC, Intel Xeon).", "r²SCAN single point of a bulk supercell of the contact in our DFT code, 4 runs (32 to 40 atoms): 10 to 58 s each on 16 vCPUs (AMD EPYC, Intel Xeon)."]}